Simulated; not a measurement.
{"formula": "LiMnFeF6", "space_group": "P321", "property": "Bader charges", "method": {"name": "r²SCAN+U (U = 1.7 eV on Mn and 2.5 eV on Fe), with Bader's analysis of the density", "program": "our DFT code", "known_error": "In our tests on over 100 crystals, our DFT code's and VASP's mean charges of an element differed by 0.01 e in the median, and by about 0.3 e at most, in perchlorates, where our DFT code's match a calculation with all the electrons."}, "notes": ["A Bader charge is not an oxidation state: in a salt it's usually smaller, and in an alloy it also counts how the atoms share the space.", "Our own script averages the atoms' charges, and gives any maximum of the density on a bond between two like atoms of a non-metal or metalloid to those atoms.", "The remaining notes are on the crystal's structure and ground state.", "In our tests on five chlorides and bromides, the gap in r²SCAN with a U was up to 1.5 eV too narrow. We have tested no fluoride, whose gap may be several eV too narrow.", "r²SCAN+U can choose the wrong magnetic order, or give one to a crystal that really has none."], "structure": {"cell": {"a": 8.654, "c": 4.657}, "sites": [["Li", "1a", 0, 0, 0], ["Li", "2d", "1/3", "2/3", 0.4955], ["Mn", "3e", 0.6453, 0, 0], ["Fe", "3f", 0.3119, 0, 0.5], ["F", "6g", 0.1101, 0.221, 0.2409], ["F", "6g", 0.1092, 0.5331, 0.2703], ["F", "6g", 0.2176, 0.4389, 0.7246]], "relaxed_in": "r²SCAN+U (U = 1.7 eV on Mn and 2.5 eV on Fe)", "starting_structure": "a calculated one from the Materials Project"}, "values": {"mean_charges_e": {"Li": 0.92, "Mn": 1.7, "Fe": 2.13, "F": -0.79}, "mean_basin_volumes_Å3": {"Li": 2.8, "Mn": 9.8, "Fe": 7.3, "F": 13.5}}, "ground_state": {"method": "r²SCAN+U", "program": "our DFT code", "energy_above_hull_meV_per_atom": 0, "magnetic_order": "ferrimagnetic"}, "run_times": {"this_property": ["Our DFT code, r²SCAN+U single point with Bader charges (27 atoms, 180 k-points, spin-polarised): 56 s on 16 vCPUs (AMD EPYC)."]}}